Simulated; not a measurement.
{"formula": "Sb4Se3S3", "space_group": "Pmc2_1", "property": "point defect", "of": {"defect": "Se vacancy", "site": ["Se", "2a", 0, 0.049, 0.6869]}, "method": {"name": "HSE06 supercell at one k-point, with the atoms held where r²SCAN+rVV10 left them after a search in PBEsol, and corrected for its size", "program": "VASP 6.6.1, with our DFT code for the band gap and the permittivities, and pydefect 0.10.1 for the correction", "known_error": "Seven anion vacancies' levels were 0.5 eV from measured ones on average."}, "notes": ["Charges from +2 to 0 were calculated, in a supercell of 60 atoms whose images lie 11.4 Å apart. There, at one mean-value k-point, away from Γ, VASP relaxed nine defect structures with PBEsol, and then, with r²SCAN+rVV10, the best at each charge that the defect held. A relaxation stops, often at its first step in the second functional, once it is predicted to gain under 4 meV more in the first or 8 meV in the second, and that gain is counted. One that runs out of steps may have up to 50 meV left. The size correction (after Kumagai and Oba) uses a static permittivity of 12 to 130 by axis. Of three sites it is on the one that is lowest at a charge of +2, by 0.42 and 0.48 eV in PBEsol. Its other charges were started only there, and on another site its levels may differ.", "The remaining notes are on the crystal's structure and ground state.", "Without spin–orbit coupling, a narrow gap in r²SCAN+rVV10 of a compound of Sb, Te, Hg or Tl can be too wide as well as too narrow."], "caution": "Some of these results are doubtful; see the notes after them.", "values": {"host_band_gap_eV": 1.49, "stable_charges": [2, 0], "further_charges_may_be_stable": true, "transition_levels": [{"charges": "+2/0", "above_valence_band_eV": 1.09, "below_conduction_band_eV": 0.4}]}, "structure": {"cell": {"a": 3.913, "b": 11.407, "c": 11.611}, "sites": [["Sb", "2a", 0, 0.0885, 0], ["Sb", "2a", 0, 0.2937, 0.3222], ["Sb", "2b", 0.5, 0.2098, 0.6225], ["Sb", "2b", 0.5, 0.4212, 0.9395], ["Se", "2a", 0, 0.049, 0.6869], ["Se", "2a", 0, 0.3815, 0.5285], ["Se", "2b", 0.5, 0.1233, 0.4152], ["S", "2a", 0, 0.3099, 0.8472], ["S", "2b", 0.5, 0.1968, 0.0932], ["S", "2b", 0.5, 0.4454, 0.2651]], "relaxed_in": "r²SCAN+rVV10", "starting_structure": "a calculated one from the Materials Project"}, "ground_state": {"method": "r²SCAN+rVV10", "program": "our DFT code", "energy_above_hull_meV_per_atom": 7, "magnetic_order": "none"}, "notes_on_the_results": {"notes": ["VASP then ran HSE06 on four of the defect's structures and on the perfect cell, with the atoms held. Those are the states that were stable in r²SCAN or might become so, and the hybrid hasn't tested any other charge. The valence-band top is the perfect cell's highest level, moved by r²SCAN's step from its k-point to the true top, and the gap of 1.5 eV is HSE06's by our DFT code. These values leave out spin–orbit coupling, which narrows the ground state's gap by 0.05 eV.", "As the Fermi level rises through the gap, the defect's charge seems to go from +2 to 0. (+2/0) lies 1.09 eV above the valence-band top and 0.40 eV below the conduction-band bottom. It takes more than one electron at once (negative U), and there the charge +1 lies 0.32 eV higher. No negative state was found to be stable in the gap.", "Counting from the valence-band top, the study from r²SCAN+rVV10's energies, in the same gap, has (+2/0) at 1.00 eV.", "At a charge of +2, its 3 nearest Sb (at first 2.68 to 2.78 Å away) move by 0.2 to 0.6 Å outwards. At a charge of 0, its 3 nearest Sb (at first 2.68 to 2.78 Å away) move by up to 0.3 Å outwards and 0.6 Å inwards.", "No run was made at a negative charge, since the search stops where PBEsol shows no level of the defect's own for more electrons, so such a state isn't ruled out.", "The study in r²SCAN has these doubts, which the hybrid hasn't tested. A separate search, for the crystal's doping limits, found this defect lower, with a formation energy at the valence-band top of 2.43 eV at a charge of −1 and 3.22 eV at −2, though perhaps on another site. So a stable charge or a level may be missing or wrong here."]}, "run_times": {"this_property": ["Our DFT code, r²SCAN single point, 2 runs (20 atoms): 11 s (20 k-points) and 1.7 min (90 k-points) on 4 vCPUs.", "Our DFT code, r²SCAN single point with band energies, 3 runs (20 atoms): from 8 s (48 k-points, bands at 4 k-points) to 37 s (20 k-points, bands at 60 k-points) on 16 vCPUs, summing to 73 s.", "Our DFT code, r²SCAN single point with band energies (20 atoms, 20 k-points, bands at 13 k-points): 23 s on 4 vCPUs (AMD EPYC 9R45).", "Our DFT code, HSE06 single point with band energies (20 atoms, 32 k-points, bands at 2 k-points): 2.9 min on 32 vCPUs (AMD EPYC).", "Our DFT code, r²SCAN DFPT Γ-point phonons, permittivity and Born charges with their ground state (20 atoms, 40 k-points, 160-point k-mesh for the density and further k-points of its own for the field's response): 13 s on one H100 GPU.", "Our DFT code, r²SCAN DFPT Γ-point phonons with their ground state (20 atoms, 162 k-points): 4.8 min on 16 vCPUs (AMD EPYC).", "pydefect, finite-size charge corrections, 14 runs: 2 to 4 s each on 4 vCPUs, summing to 40 s.", "Its runs, timed or not, include those on the perfect crystal, and the semilocal search for the defect's structures."]}}